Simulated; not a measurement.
{"fragment": "N2H4", "formula": "H4N2", "covered_by": "(Cp)*, 3 in the cell, or 1.6 a nm²", "abbreviations": {"Cp": "cyclopentadienyl, C5H5"}, "face": "Ir(211)", "about": "Part of a network of reactions for the thermal atomic layer deposition of Ir on itself. The slab was cut from the crystal at rev-vdW-DF2's lattice (a = 3.859 Å), and is 8.5 Å thick, with its lowest 50% of atoms held. It has (111) terraces three atoms wide, between (100) steps. In rev-vdW-DF2's tests of this slab with Cl, CO and an adatom, a finer k-mesh than the energies' moved an energy of adsorption by up to 0.008 eV (0.4%), a wider cell (where the site was the same) by 0.009 eV (0.5%), and more held layers by 0.02 eV (1.2%), where the percentages are of those energies' mean size.", "method": "Plane-wave PAW DFT in our DFT code. rev-vdW-DF2 made the structures and vibrations, from starts that learned potentials proposed, and r²SCAN+rVV10, optB88-vdW and RPBE are single points on those structures. optB88-vdW is close kin to rev-vdW-DF2, so their agreement shows little. RPBE has no dispersion, so it binds large fragments too weakly, to the slab and to each other. A star marks what is adsorbed. Energies are electronic, with no zero-point energy unless they say so. PET-MAD ran with D3 dispersion. The slab is Ir120, with its lowest 60 atoms held, in a cell of 1.82 nm² by 25 Å, with a dipole correction. Its k-mesh is 2×2 shifted for structures and 2×2 shifted for energies, which are extrapolated from a Gaussian smearing of 0.2 eV. Each energy had a search for lower electronic states. rev-vdW-DF2's also tested for a magnet, and the other methods have spin only where it found one. In a bond or a structure the slab's atoms are marked (s) and the layer's (l), and z is from the slab's highest atom under the layer alone. Atoms count as bonded within 1.22 times the sum of their covalent radii plus 0.1 Å, and hollows of different stacking aren't told apart. Wavenumbers are with the slab held still, so by the reduced mass the stretch of a bond to one of its atoms is too low, by up to about half where that atom is much the lighter. The layer is held still too, so the stretch of a heavy atom's bond to one of its light atoms can be several times too low. The layer's copies are spectators, and whatever the equation names is added to them. Every structure has that same count, which stay whole on the slab but are arranged anew, and its energy is taken against the layer alone, as its own search arranged it, which needn't be the lowest way. What is added can squeeze the spectators into the rest of a small cell, which can cost more than on a wide face at this coverage. Only a metal atom that is added, bare or in a complex, may bond to spectators, and not if one of its ligands is their like. Any other bond to one counts as another species, and so as another step. Whether such a layer would form, or last at a process's temperature, isn't tested here.", "the_layer_alone_in_rev-vdW-DF2": {"copies_by_their_bonds": {"C to 1 Ir (×5)": 3}}, "known_errors": ["Against 9 binding energies of H, O and small molecules on Ru, Rh and Ir, derived from measurements, the mean absolute error was 0.33 eV (29% of the mean size) in rev-vdW-DF2, 0.49 (43%) in r²SCAN+rVV10, 0.33 (29%) in optB88-vdW and 0.29 (25%) in RPBE. In rev-vdW-DF2, all of them were too strong. RPBE's error is mostly that of NH₃ and two alkanes, which it binds too weakly or not at all. In rev-vdW-DF2, 7 differences between them of over 0.2 eV (0.61 on average) were 25% off, and 100% had the right sign. So rev-vdW-DF2 missed our pass mark (0.2 eV and 25%, with differences under 50% off and 85% right in sign). Trends between faces are barely tested. No measured case had a halogen, a precursor or a large ligand, or was on Mo or a compound.", "That check is of clean faces. Among spectators only two values were checked, water's binding among O on Ru and CO's barrier to burning among O on Rh (with 0.44 of a layer, against the measured 0.5), and the mean absolute error was 0.18 eV (20% of the mean size) in rev-vdW-DF2, 0.33 (37%) in r²SCAN+rVV10, 0.18 (21%) in optB88-vdW and 0.27 (30%) in RPBE. These are too few for a pass.", "A lower arrangement may exist. A fragment that is no step's reactant has seldom had such a start.", "Of 161 random states and tops on covered faces, a search twice as long from another seed found one lower by over 0.1 eV for 29 (18%), by 1.12 eV at most, and only a higher one for 25. It found one for 1 of the 2 that had none.", "In 14 random cases with no spin in the narrower cells, VASP's r²SCAN+rVV10 gave the saddles' heights over their two ends within 0.008 eV of this program's on average (1.0% of their mean size), and 0.04 eV at worst."], "search": "The learned potential PET-MAD relaxed 66 starts, and then 32 changes to the lowest. Another learned potential relaxed the lowest again. DFT relaxed 4 of the proposed structures.", "reaction": "N2H4(g) → N2H4*", "its_energy_eV": {"covered": {"rev-vdW-DF2": -1.63, "r²SCAN+rVV10": -1.87, "optB88-vdW": -1.57, "RPBE": -0.73, "range": "1.14 eV, 79% of their mean size (0.30 eV without RPBE)", "signs": "agree"}, "clean": {"rev-vdW-DF2": -2.08, "r²SCAN+rVV10": -2.34, "optB88-vdW": -2.02, "RPBE": -1.23}}, "rise_from_the_clean_face_eV": {"rev-vdW-DF2": 0.45, "r²SCAN+rVV10": 0.47, "optB88-vdW": 0.44, "RPBE": 0.5, "range": "0.06 eV, 13% of their mean size (0.03 eV without RPBE)", "signs": "agree"}, "in_rev-vdW-DF2": {"bonded": "N to 1 Ir (×2)", "bonded_on_the_clean_face": "N to 1 Ir (×2)", "bonds_to_the_slab_Å": {"N1–Ir(s)": [2.17], "N4–Ir(s)": [2.16]}, "own_bonds_Å": {"N1–H2": 1.03, "N1–H3": 1.04, "N1–N4": 1.47, "N4–H5": 1.03, "N4–H6": 1.03}, "bader_charge_e": 0.25, "bader_charges_e": {"N1": -0.67, "H2": 0.37, "H3": 0.42, "N4": -0.66, "H5": 0.4, "H6": 0.39}, "work_function_eV": {"the_layer_alone": 4.24, "with_it": 3.6}, "wavenumbers_cm-1": "61 160 185 328 406 559 618 842 1040 1072 1158 1309 1534 1553 3077 3272 3299 3401", "to_the_nearest_spectators_Å": ["H6–H(l) 2.55", "H2–H(l) 3.01", "H3–H(l) 4.86"], "structure_Å": "N1 0.00 0.00 1.57; H2 0.18 -0.51 2.45; H3 0.91 0.23 1.11; N4 -0.69 1.27 1.81; H5 -1.45 1.09 2.48; H6 -0.05 1.98 2.19; Ir(s) -1.01 -0.95 -0.09; Ir(s) -1.57 1.77 -0.10; H(l) 1.75 3.76 1.87; H(l) 0.51 -3.50 2.54; H(l) 4.43 -2.91 2.29"}, "notes": ["Some of the clean face's values are from a cell of another width."], "run_times": ["a search for a fragment's layers with the learned potential PET-MAD (220 atoms): 7,544 s on 16 vCPUs (AMD EPYC).", "anneals by molecular dynamics, and relaxations with a learned potential, and not DFT (150 atoms): 92 s on one shared H100.", "relaxations with a learned potential, and not DFT, 2 runs (150 to 156 atoms): 2 s each on one shared H100.", "rev-vdW-DF2 relaxation of a slab in our DFT code, 8 runs (150 to 156 atoms): 554 to 1,624 s each on 16 vCPUs (AMD EPYC, Intel Xeon).", "rev-vdW-DF2 single point on a slab in our DFT code, with a search for lower electronic states, 4 runs (150 to 156 atoms): 77 to 1,136 s each on 16 vCPUs (AMD EPYC, Intel Xeon).", "a search for a fragment's poses with the learned potential PET-MAD (126 atoms): 364 s on 16 vCPUs (AMD EPYC).", "a search for a fragment's poses among spectators with the learned potential PET-MAD (156 atoms): 540 s on 16 vCPUs (AMD EPYC).", "r²SCAN+rVV10 single point on a slab in our DFT code, with a search for lower electronic states, 2 runs (150 to 156 atoms): 264 to 275 s each on 16 vCPUs (AMD EPYC).", "optB88-vdW single point on a slab in our DFT code, with a search for lower electronic states, 2 runs (150 to 156 atoms): 316 to 374 s each on 16 vCPUs (Intel Xeon).", "RPBE single point on a slab in our DFT code, with a search for lower electronic states, 2 runs (150 to 156 atoms): 76 to 273 s each on 16 vCPUs (AMD EPYC, Intel Xeon).", "rev-vdW-DF2 force constants of an adsorbate by finite differences in our DFT code (156 atoms): 2,490 s on 16 vCPUs (Intel Xeon)."]}